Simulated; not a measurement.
{"title": "HF breaking the Si–N back bond (to *N) of (*N)₂(*NH)SiF, with a second HF as the proton's relay, on β-Si₃N₄(0001) with 6.0 F and 6.0 NH per nm²", "sort": "cleavage of a back bond", "process": "chemical etching, by neutral molecules or atoms in a vacuum, with no ions, light or solvent", "equation": "(*N)₂(*NH)SiF + HF(g) + HF(g) → (*N)(*NH)SiF₂ + *NH + HF(g)", "notation": "A star marks an atom that is bound to the rest of the solid, a dot a dangling bond, and (g) one molecule or atom in the gas.", "surface": "β-Si₃N₄(0001) with 6.0 F and 6.0 NH per nm².", "molecules": ["HF, hydrogen fluoride"], "series": [{"series": "A molecule breaks one of a surface atom's bonds (the etchant: HF; the surface: β-Si₃N₄(0001) with 6.0 F and 6.0 NH per nm²; the site: 1; the bond: to *N (a back bond); the atom's end groups: F; the atom's bonds to the solid: 3)", "what_changes": "the proton's relay", "here": "HF"}, {"series": "A molecule breaks one of a surface atom's bonds (the etchant: HF; the proton's relay: HF; the surface: β-Si₃N₄(0001) with 6.0 F and 6.0 NH per nm²; the site: 1; the atom's end groups: F; the atom's bonds to the solid: 3; the kind of bond: one to the solid)", "what_changes": "the bond", "here": "to *N (a back bond)"}, {"series": "A molecule breaks one of a surface atom's bonds (the etchant: HF; the proton's relay: HF; the atom's end groups: F; the atom's bonds to the solid: 3; the kind of bond: one to the solid)", "what_changes": "the surface and its site, and where an atom has unlike bonds the one that breaks", "here": "β-Si₃N₄(0001) with 6.0 F and 6.0 NH per nm²; site 1; (*N)₂(*NH)SiF; bond to *N (a back bond)"}, {"series": "A molecule breaks one of a surface atom's bonds (the etchant: HF; the proton's relay: HF; the surface: β-Si₃N₄(0001) with 6.0 F and 6.0 NH per nm²; the site: 1; the atom's end groups at first: F; the kind of bond: one to the solid; the earlier steps' gas: HF)", "what_changes": "the number of earlier steps on that atom, and where an atom has unlike bonds the one that breaks", "here": "0, (*N)₂(*NH)SiF, bond to *N (a back bond)"}], "method": {"slab": "The slab was cut from the bulk crystal, with five atomic planes. Its lowest layers are held at the bulk's places, and their cut bonds are capped with H. Its top was annealed with the learned potential PET-MAD-S 1.6, and r²SCAN+rVV10 then chose among several forms. For this record DFT relaxed all but the 60 held atoms of the slab's 141 (Si₄₅N₆₀H₂₇F₉), in a periodic cell of 13.16 by 13.16 Å at 120° (1.50 nm²) that is 22.5 Å high. The cell's sides and the held atoms' places were set beforehand, with our DFT code, another plane-wave PAW code.", "dft": "Plane-wave PAW DFT in VASP 6.6.1, with a cutoff of 500 eV, the Γ point alone, Gaussian smearing of 0.01 eV and a dipole correction. Each gas is one molecule in a box, at the same cutoff. The PAW datasets are VASP's F_GW_new, H_GW, N_GW_new and Si, whose projectors are applied in real space on slabs. Structures were converged on r²SCAN+rVV10's own forces, to 0.03 eV/Å unless a doubt says otherwise, by our optimiser, in which a learned potential only chooses the next point. A few later relaxations took BFGS steps instead. Each energy is then a single point from a fresh start, with its total moment held at a whole number. Where a closed shell on a slab had orbitals that polarise easily, or a narrow gap, a start with opposed moments was tried too, and a triplet if that won, if the gap was narrow or, in r²SCAN+rVV10, if one atom had filled and empty levels close together. A molecule with a small gap was tried at other total moments. Other methods began from r²SCAN+rVV10's moments, and on a slab kept an open shell's total. The lowest state is given, and that search can miss a lower one. The values in HSE06-D3(BJ), rev-vdW-DF2 and RPBE are such single points on r²SCAN+rVV10's structures, and not those methods' own minima or saddles. RPBE has no dispersion term, so can put a state that dispersion binds, as it does a large adsorbed molecule, far too high. Short launches in RPBE start each run, seed its spins, and print the charges of r²SCAN+rVV10's orbitals, which they then hold still. Their energies and forces, of which VASP can warn, aren't used. HSE06's exact exchange is on VASP's coarser grid (PRECFOCK = Fast), which by an estimate puts about 1% of such cases off by 0.02 to 0.05 eV, or over 10% of a small value.", "search": "Paths were searched with the potential PET-MAD (PET-MAD-S 1.6, learned from r²SCAN without spin), with D3(BJ) added. From 2 choices of reacting atoms it relaxed 198 poses with the bonds half made, tried to climb from 10 of them to saddles, and drove the bonds from 16 other starts, and found 9 paths, repeats included. 5 of the lowest paths were then tried in DFT. The record gives one that runs downhill from the gas if there is one, and otherwise the lowest, preferring those without side reactions. Each saddle has a negative curvature in DFT, and was followed down on both sides. A lower path, or another reaction altogether, may exist. Any barrier between the gas and the path's start wasn't searched for in DFT. Beside those counts, a second search from 24 new starts, with another learned potential, offered DFT two further paths. The path that is given came from it. The lowest product was also sought by a second search, from new starts. Adsorbed forms were then sought again, by 234 relaxations on PET-MAD, this time also keeping those in which a proton passes to a base. DFT relaxed none of the new forms.", "clusters": "A value “on a cluster” is the slab's in HSE06-D3(BJ), plus the named method's less HSE06-D3(BJ)'s on H12F3N3Si3, which is cut from each structure around the reacting atoms, with H on its 9 cut bonds. A gas is its own cluster. Those runs are PySCF's, all-electron and scalar-relativistic (X2C), with density fitting and no counterpoise correction. The functionals are in x2c-TZVPPall with added diffuse functions, and the VV10 and rVV10 terms are evaluated on densities that were converged without them. CCSD(T) is on restricted Hartree–Fock orbitals in x2c-TZVPPall, with a frozen core, and without the empty natural orbitals that MP2 and HSE06 hardly fill. MP2 adds those orbitals and the step to x2c-QZVPPall with diffuse functions, without extrapolating. Whatever the cluster leaves out, such as most of a molecule's binding by dispersion, stays the hybrid's. As a test of the cut, the change from r²SCAN+rVV10 to HSE06-D3(BJ) in the barrier differs by 0.03 eV between cluster and slab, or 4% of that value. In six steps of deposition, ωB97M-V's values on a cluster lay a mean 0.07 eV (6%) from its values on the whole slab in our DFT code, mostly binding more, and 0.19 eV (25%) for one adsorption.", "zero_point_terms": "They are harmonic, from the vibrations of 12 atoms at and around the reacting bonds, with all the others held. DFT's are from central differences of 0.03 Å, which soften the turning of an X–H, so that a free H₂'s or HF's reads up to about 200i cm⁻¹. "}, "known_errors": ["Where 17 saddles from the same search were set against experiments, mostly for small molecules on silicon and metals, r²SCAN+rVV10's energy from the gas was off by 0.38 eV on average (70% of their mean size), and too low in 16. Against seven measured activation energies of eliminations from silanes, halodisilanes and germanes in the gas, r²SCAN+rVV10 with zero-point terms was off by 0.18 eV on average (8%), and missed our mark on the changes between like reactions (0.28 eV off, or about 100% of their mean size). On those molecules ωB97M-V (7%) and CCSD(T) (5%) met our marks. The highest step of one atom's removal didn't predict the measured activation energies of eight whole etches of Si and SiO₂, and missed our mark. Three of those, all by halogens or their atoms, had a stage for which no path to a stable product was found, and the other five were off by 0.8 eV on average (about 80%). These checks, and any counts of repeated searches, are from calculations in our DFT code, another code. The quickest 26 of 28 steps that were searched afresh in both codes had the same sort of outcome, though in one a search found only a part of the path. Their r²SCAN+rVV10 barriers and other energies differed by a mean 0.018 eV (under 2%), and by at most 0.05 eV but for two reaction energies (0.13 and 0.28 eV), whose searches probably found different products. The other 2 weren't compared.", "In a random 44 steps with a whole barrier, a harder search from another seed moved that by a mean 0.04 eV (3%), and lowered no highest saddle by over 0.05 eV, but in two it found only a barrier 0.3 or 0.5 eV (5 or 48%) higher. Of eight with a partial or stray path, it lowered one by 1.05 eV (75% of those barriers' mean). Of 11 with no barrier, it gave a saddle in one. ", "Energies are electronic ones, extrapolated to no smearing, with no zero-point, thermal or entropy terms and no spin–orbit coupling. They hold for this slab and coverage, and the slab's size wasn't varied for this case.", "A lower adsorbed form may still lie nearby. "], "doubts": ["Some of these results are doubtful; see the notes after them."], "reacting_bonds": {"mechanism_searched": "The reacting Si atom gains F, and the N atom from which it parts gains H. The proton goes by way of a second HF, which takes it and gives up one of its own.", "site_and_mechanism": "by a relay", "bonds_to_form": ["Si85–F142", "F144–H143", "N94–H145"], "bonds_to_break": ["F142–H143", "F144–H145", "Si85–N94"]}, "outcome": "Two saddles were found on the path.", "values": [{"quantity": "barrier", "definition": "The energy of saddle 2 less that of the path's start. It's the path's largest rise from a minimum to a later saddle. Each method takes its own largest such value, among the sound states that it calculated, so in CCSD(T) on a cluster and ωB97M-V on a cluster it's from the path's start to saddle 1.", "eV": {"r²SCAN+rVV10": 0.88, "CCSD(T) on a cluster": 1.09, "HSE06-D3(BJ)": 1.0, "rev-vdW-DF2": 0.86, "RPBE": 1.12, "ωB97M-V on a cluster": 0.99}, "agreement": "The slab's 3 methods with dispersion span 0.14 eV, or 16% of r²SCAN+rVV10's value.", "zero_point_term_to_add_eV": {"r²SCAN+rVV10": 0.04}}, {"quantity": "saddle's energy from the gas", "definition": "The energy of saddle 2 less that of the reactants apart. It's negative where the saddle lies below the gas's level. Each method takes its own largest such value, among the sound states that it calculated, so in CCSD(T) on a cluster and ωB97M-V on a cluster it's from the reactants apart to saddle 1.", "eV": {"r²SCAN+rVV10": 0.1, "CCSD(T) on a cluster": 0.55, "HSE06-D3(BJ)": 0.38, "rev-vdW-DF2": 0.2, "RPBE": 0.94, "ωB97M-V on a cluster": 0.38}, "agreement": "The slab's 3 methods with dispersion agree on the sign, and span 0.28 eV. RPBE, without dispersion, has the same sign as r²SCAN+rVV10.", "zero_point_term_to_add_eV": {"r²SCAN+rVV10": 0.19}}, {"quantity": "reverse barrier", "definition": "The energy of saddle 2 less that of the path's end. It's the largest such rise on the way back from the path's end. Each method takes its own largest such value, among the sound states that it calculated, so in CCSD(T) on a cluster and ωB97M-V on a cluster it's from the path's end to saddle 1.", "eV": {"r²SCAN+rVV10": 0.43, "CCSD(T) on a cluster": 0.65, "HSE06-D3(BJ)": 0.46, "rev-vdW-DF2": 0.26, "RPBE": 0.2, "ωB97M-V on a cluster": 0.55}, "agreement": "The slab's 3 methods with dispersion span 0.20 eV, or 47% of r²SCAN+rVV10's value.", "zero_point_term_to_add_eV": {"r²SCAN+rVV10": 0.0}}, {"quantity": "largest rise", "definition": "Each method's own largest rise from one state to a later one, between the reactants and the products, among the states that it calculated. In r²SCAN+rVV10 it's from the path's start to saddle 2.", "eV": {"r²SCAN+rVV10": 0.88, "CCSD(T) on a cluster": 1.09, "HSE06-D3(BJ)": 1.0, "rev-vdW-DF2": 0.89, "RPBE": 1.12, "ωB97M-V on a cluster": 0.99}, "agreement": "The slab's 3 methods with dispersion span 0.12 eV, or 14% of r²SCAN+rVV10's value.", "zero_point_term_to_add_eV": {"r²SCAN+rVV10": 0.04}}, {"quantity": "adsorption energy", "definition": "The energy of the path's start less that of the reactants apart. It's negative where the gas binds, before it reacts. Only places near the reacting sites were searched.", "eV": {"r²SCAN+rVV10": -0.79, "CCSD(T) on a cluster": -0.54, "HSE06-D3(BJ)": -0.63, "rev-vdW-DF2": -0.66, "RPBE": -0.18, "ωB97M-V on a cluster": -0.61}, "agreement": "The slab's 3 methods with dispersion agree on the sign, and span 0.16 eV, or 20% of r²SCAN+rVV10's value. RPBE, without dispersion, has the same sign as r²SCAN+rVV10.", "zero_point_term_to_add_eV": {"r²SCAN+rVV10": 0.16}}, {"quantity": "reaction energy", "definition": "The energy of the products apart less that of the reactants apart. It's negative where the step releases energy. The surface after was relaxed from this path's end, and may not be in its lowest form.", "eV": {"r²SCAN+rVV10": 0.01, "CCSD(T) on a cluster": 0.18, "HSE06-D3(BJ)": 0.2, "rev-vdW-DF2": 0.23, "RPBE": 0.81, "ωB97M-V on a cluster": 0.13}, "agreement": "The slab's 3 methods with dispersion agree on the sign, and span 0.22 eV.", "zero_point_term_to_add_eV": {"r²SCAN+rVV10": 0.12}}, {"quantity": "reaction energy to the lowest product found", "definition": "The same equation's energy, to the lowest product found, which was built from another halogen's product of this step, and relaxed by DFT. No path to that product was calculated. This case's series take this value. Its route or site: by a relay. In it N79 is bonded to H145, Si43 and Si67; Si85 is bonded to F142, F133, N99 and N94; F142 is bonded to Si85; H145 is bonded to N79.", "eV": {"r²SCAN+rVV10": -0.34, "HSE06-D3(BJ)": -0.14, "rev-vdW-DF2": -0.18, "RPBE": 0.08}, "agreement": "The slab's 3 methods with dispersion agree on the sign, and span 0.20 eV, or 59% of r²SCAN+rVV10's value. RPBE, without dispersion, has the opposite sign to r²SCAN+rVV10."}, {"quantity": "reaction energy before anything leaves", "definition": "The energy of the path's end less that of the reactants apart.", "eV": {"r²SCAN+rVV10": -0.34, "CCSD(T) on a cluster": -0.1, "HSE06-D3(BJ)": -0.08, "rev-vdW-DF2": -0.05, "RPBE": 0.75, "ωB97M-V on a cluster": -0.17}, "agreement": "The slab's 3 methods with dispersion agree on the sign, and span 0.29 eV, or 85% of r²SCAN+rVV10's value. RPBE, without dispersion, has the opposite sign to r²SCAN+rVV10.", "zero_point_term_to_add_eV": {"r²SCAN+rVV10": 0.19}}, {"quantity": "desorption energy of what leaves", "definition": "The energy of the products apart less that of the path's end. It includes the surface's relaxation afterwards, and no barrier to it was searched for. In r²SCAN+rVV10 its surface after the step lies 0.35 eV above the lowest product found, so a better way to the gas may need up to that much less.", "eV": {"r²SCAN+rVV10": 0.35, "CCSD(T) on a cluster": 0.28, "HSE06-D3(BJ)": 0.28, "rev-vdW-DF2": 0.28, "RPBE": 0.06, "ωB97M-V on a cluster": 0.3}, "agreement": "The slab's 3 methods with dispersion agree on the sign, and span 0.07 eV, or 20% of r²SCAN+rVV10's value. RPBE, without dispersion, has the same sign as r²SCAN+rVV10.", "zero_point_term_to_add_eV": {"r²SCAN+rVV10": -0.07}}], "rate_constants": {"about": "log₁₀ of rates in s⁻¹ over one saddle at one site, by harmonic transition-state theory. Each takes its method's energies, and r²SCAN+rVV10's quantum vibrations of the atoms that the zero-point terms cover, with those under 50 cm⁻¹ raised to that. The spread is that of the methods with dispersion. It isn't the whole error, since tunnelling, other paths, anharmonic motion and the other atoms' entropy are left out. None is given where a barrier is too low for the theory, or from a molecule that the method binds by under 3kT. They haven't been checked against measurements, and aren't rates of growth or etching.", "tables": [{"of": "From the path's start over saddle 2. The molecule can desorb instead, so this doesn't rank gases by how readily they react. In CCSD(T) on a cluster and ωB97M-V on a cluster another of the path's rises is larger, so there the step can be slower than this.", "rates": [{"celsius": 25, "log10_per_second": {"r²SCAN+rVV10": -3.8, "CCSD(T) on a cluster": -5.8, "HSE06-D3(BJ)": -5.9, "rev-vdW-DF2": -3.5, "RPBE": null, "ωB97M-V on a cluster": -4.5}, "spread_in_decades": 2.4}, {"celsius": 250, "log10_per_second": {"r²SCAN+rVV10": 2.7, "CCSD(T) on a cluster": 1.6, "HSE06-D3(BJ)": 1.5, "rev-vdW-DF2": 2.9, "RPBE": null, "ωB97M-V on a cluster": 2.3}, "spread_in_decades": 1.4}, {"celsius": 600, "log10_per_second": {"r²SCAN+rVV10": 6.1, "CCSD(T) on a cluster": 5.5, "HSE06-D3(BJ)": 5.4, "rev-vdW-DF2": 6.3, "RPBE": null, "ωB97M-V on a cluster": 5.9}, "spread_in_decades": 0.9}]}, {"of": "Backwards from the path's end over saddle 2. The molecule can desorb instead, so this doesn't rank gases by how readily they react. In CCSD(T) on a cluster and ωB97M-V on a cluster another of the path's rises is larger, so there the step can be slower than this.", "rates": [{"celsius": 25, "log10_per_second": {"r²SCAN+rVV10": 4.6, "CCSD(T) on a cluster": 2.5, "HSE06-D3(BJ)": 4.1, "rev-vdW-DF2": 7.5, "RPBE": null, "ωB97M-V on a cluster": 3.8}, "spread_in_decades": 5.0}, {"celsius": 250, "log10_per_second": {"r²SCAN+rVV10": 7.6, "CCSD(T) on a cluster": 6.4, "HSE06-D3(BJ)": 7.3, "rev-vdW-DF2": 9.3, "RPBE": null, "ωB97M-V on a cluster": 7.1}, "spread_in_decades": 2.9}, {"celsius": 600, "log10_per_second": {"r²SCAN+rVV10": 9.2, "CCSD(T) on a cluster": null, "HSE06-D3(BJ)": null, "rev-vdW-DF2": null, "RPBE": null, "ωB97M-V on a cluster": 8.9}}]}]}, "notes": ["The first search's path had its top at +0.10 eV from the reactants apart in r²SCAN+rVV10, and a saddle at which none of the step's bonds was clearly changing. So the search was repeated from another seed. That gave a path whose saddles and end reach +0.10 eV, and whose reaction energy, with any further reactions, is +0.01 eV. It was less sound or not clearly better, so this record gives the first. The first's reaction energy is +0.01 eV."], "states": {"about": "All of these are r²SCAN+rVV10's, unless a key names another method. An atom's number is its place in the cell, and a bonded neighbour is any atom within about 1.3 times the sum of the covalent radii, which at a saddle can be a mere contact. Energies count from the surface before the step, with any arriving gas far away. An imaginary wavenumber is from DFT's curvature along a direction that the optimiser's model gave, so its size is roughly a lower limit. Stiff vibrations are the harmonic ones above 1300 cm⁻¹, of the atoms around the reacting bonds alone. A slab's gap and edges are those of the whole thin slab at its k-points, surface states and underside included, so they aren't the material's own. Where a molecule has no bound empty level, its LUMO is a state of its box. The dipole is the whole cell's, and is positive where its positive end is on top. Bader's charges are from VASP's smooth valence density, in basins that critic2 found, and in tests lay up to 0.23 e from those of our DFT code (about 6% of Si's, and 10% of H's). ", "in_order": [{"state": "the surface before the step", "is": "a minimum", "lengths_Å": {"Si85–N94": 1.71}, "stiff_vibrations_per_cm": [3535], "bonded_neighbours_Å": {"Si85": "F133 1.60, N99 1.69, N94 1.71, N79 1.72", "N94": "Si91 1.71, Si88 1.71, Si85 1.71"}, "bader_charges_e": {"Si85": 3.15, "N94": -2.32}, "gap_eV": {"r²SCAN+rVV10": 4.59, "HSE06-D3(BJ)": 5.01}, "band_edges_from_the_vacuum_eV": {"r²SCAN+rVV10": {"highest_filled": -6.26, "lowest_empty": -1.67}, "HSE06-D3(BJ)": {"highest_filled": -6.91, "lowest_empty": -1.9}}, "dipole_e_Å": -0.94}, {"state": "the first arriving gas", "is": "a molecule of HF", "lengths_Å": {"F142–H143": 0.92}, "stiff_vibrations_per_cm": [4055], "bonded_neighbours_Å": {"F142": "H143 0.92", "H143": "F142 0.92"}, "bader_charges_e": {"F142": -0.77, "H143": 0.77}, "homo_lumo_gap_eV": {"r²SCAN+rVV10": 9.72, "HSE06-D3(BJ)": 10.73}}, {"state": "the second arriving gas", "is": "a molecule of HF", "lengths_Å": {"F144–H145": 0.92}, "stiff_vibrations_per_cm": [4055], "bonded_neighbours_Å": {"F144": "H145 0.92", "H145": "F144 0.92"}, "bader_charges_e": {"F144": -0.77, "H145": 0.77}, "homo_lumo_gap_eV": {"r²SCAN+rVV10": 9.72, "HSE06-D3(BJ)": 10.73}}, {"state": "the path's start", "is": "a minimum", "energy_eV": -0.79, "lengths_Å": {"Si85–F142": 3.49, "F144–H143": 1.65, "N94–H145": 1.79, "F142–H143": 0.94, "F144–H145": 0.96, "Si85–N94": 1.75}, "stiff_vibrations_per_cm": [3240, 3424, 3607], "bonded_neighbours_Å": {"Si85": "F133 1.59, N99 1.68, N79 1.72, N94 1.75", "N94": "Si88 1.74, Si91 1.74, Si85 1.75", "F142": "H143 0.94", "H143": "F142 0.94", "F144": "H145 0.96", "H145": "F144 0.96"}, "bader_charges_e": {"Si85": 3.15, "N94": -2.3, "F142": -0.81, "H143": 0.79, "F144": -0.8, "H145": 0.76, "sum over the atoms from the gas": -0.06}, "gap_eV": {"r²SCAN+rVV10": 4.62, "HSE06-D3(BJ)": 5.01}, "dipole_e_Å": -1.31}, {"state": "saddle 1", "is": "a saddle", "energy_eV": 0.06, "lengths_Å": {"Si85–F142": 2.19, "F144–H143": 1.12, "N94–H145": 1.13, "F142–H143": 1.16, "F144–H145": 1.41, "Si85–N94": 1.83}, "angles_deg": {"H143–F142–Si85": 106, "N94–Si85–F142": 85, "F142–H143–F144": 160, "H145–F144–H143": 82, "F144–H145–N94": 174, "Si85–N94–H145": 102}, "imaginary_wavenumber_per_cm": 266, "stiff_vibrations_per_cm": [1339, 1419, 1579, 2173, 3503], "bonded_neighbours_Å": {"Si85": "F133 1.60, F142 2.19, N99 1.69, N79 1.78, N94 1.83", "N94": "H145 1.13, Si91 1.80, Si88 1.80, Si85 1.83", "F142": "H143 1.16, Si85 2.19", "H143": "F144 1.12, F142 1.16", "F144": "H143 1.12", "H145": "N94 1.13"}, "bader_charges_e": {"Si85": 3.15, "N94": -2.17, "F142": -0.8, "H143": 0.74, "F144": -0.76, "H145": 0.58}, "gap_eV": {"r²SCAN+rVV10": 4.61, "HSE06-D3(BJ)": 5.01}, "dipole_e_Å": -1.46}, {"state": "intermediate 1", "is": "a minimum", "energy_eV": -0.15, "lengths_Å": {"Si85–F142": 1.76, "F144–H143": 0.96, "N94–H145": 1.05, "F142–H143": 1.53, "F144–H145": 1.78, "Si85–N94": 1.87}}, {"state": "saddle 2", "is": "a saddle", "energy_eV": 0.1, "lengths_Å": {"Si85–F142": 1.7, "F144–H143": 0.94, "N94–H145": 1.04, "F142–H143": 1.69, "F144–H145": 2.07, "Si85–N94": 1.98}, "angles_deg": {"H143–F142–Si85": 99, "N94–Si85–F142": 126, "F142–H143–F144": 149, "H145–F144–H143": 103, "F144–H145–N94": 142, "Si85–N94–H145": 96}, "stiff_vibrations_per_cm": [3242, 3496, 3593], "bonded_neighbours_Å": {"Si85": "F133 1.67, F142 1.70, N99 1.75, N79 1.76, N94 1.98", "N94": "H145 1.04, Si91 1.82, Si88 1.82, Si85 1.98", "F142": "Si85 1.70", "H143": "F144 0.94", "F144": "H143 0.94", "H145": "N94 1.04"}, "bader_charges_e": {"Si85": 3.17, "N94": -2.04, "F142": -0.85, "H143": 0.79, "F144": -0.8, "H145": 0.51}, "gap_eV": {"r²SCAN+rVV10": 4.6, "HSE06-D3(BJ)": 5.0}, "dipole_e_Å": -1.11}, {"state": "the path's end", "is": "a minimum", "energy_eV": -0.34, "lengths_Å": {"Si85–F142": 1.6, "F144–H143": 0.93, "N94–H145": 1.01, "F142–H143": 2.72, "F144–H145": 3.26, "Si85–N94": 3.01}, "stiff_vibrations_per_cm": [3504, 3548, 3816], "bonded_neighbours_Å": {"Si85": "F133 1.60, F142 1.60, N99 1.68, N79 1.71", "N94": "H145 1.01, Si91 1.69, Si88 1.70", "F142": "Si85 1.60", "H143": "F144 0.93", "F144": "H143 0.93", "H145": "N94 1.01"}, "bader_charges_e": {"Si85": 3.19, "N94": -2.0, "F142": -0.87, "H143": 0.79, "F144": -0.79, "H145": 0.47}, "gap_eV": {"r²SCAN+rVV10": 4.61, "HSE06-D3(BJ)": 5.03}, "dipole_e_Å": -1.07}, {"state": "the surface after the step", "is": "a minimum", "lengths_Å": {"Si85–F142": 1.59, "N94–H145": 1.01, "Si85–N94": 3.04}, "stiff_vibrations_per_cm": [3515, 3565], "bonded_neighbours_Å": {"Si85": "F142 1.59, F133 1.60, N99 1.69, N79 1.71", "N94": "H145 1.01, Si91 1.69, Si88 1.70", "F142": "Si85 1.59", "H145": "N94 1.01"}, "bader_charges_e": {"Si85": 3.19, "N94": -2.02, "F142": -0.87, "H145": 0.49}, "gap_eV": {"r²SCAN+rVV10": 4.62, "HSE06-D3(BJ)": 5.01}, "band_edges_from_the_vacuum_eV": {"r²SCAN+rVV10": {"highest_filled": -6.26, "lowest_empty": -1.64}, "HSE06-D3(BJ)": {"highest_filled": -6.92, "lowest_empty": -1.91}}, "dipole_e_Å": -0.93}, {"state": "the leaving gas", "is": "a molecule of HF", "lengths_Å": {"F144–H143": 0.92}, "stiff_vibrations_per_cm": [4046], "bonded_neighbours_Å": {"H143": "F144 0.92", "F144": "H143 0.92"}, "bader_charges_e": {"H143": 0.75, "F144": -0.75}, "homo_lumo_gap_eV": {"r²SCAN+rVV10": 9.72, "HSE06-D3(BJ)": 10.72}}]}, "structures": {"about": "Positions in Å of the reacting groups and the atoms that hold them, with the vacuum along +z. The minima and saddles are r²SCAN+rVV10's. The slab is periodic in its plane, so two bonded atoms may be printed a cell apart.", "the path's start": "N79 2.01 1.41 11.53; Si85 1.53 2.20 12.98; Si88 3.90 4.03 12.98; Si91 1.14 5.17 12.98; N94 2.19 3.80 13.22; N99 -0.14 2.36 12.94; F133 2.05 1.38 14.24; F142 -0.38 2.82 15.83; H143 0.46 3.20 16.02; F144 2.01 3.77 15.96; H145 2.15 3.80 15.01", "saddle 1": "N79 1.98 1.43 11.59; Si85 1.50 2.13 13.14; Si88 3.97 4.04 12.97; Si91 1.12 5.19 12.98; N94 2.22 3.81 13.33; N99 -0.16 2.33 12.92; F133 2.45 1.25 14.09; F142 0.74 2.46 15.17; H143 1.51 3.16 15.70; F144 2.33 3.89 15.85; H145 2.30 3.90 14.44", "saddle 2": "N79 1.91 1.34 11.59; Si85 1.45 1.90 13.18; Si88 3.96 4.02 12.98; Si91 1.10 5.12 12.97; N94 2.20 3.73 13.36; N99 -0.12 2.61 12.86; F133 2.83 1.39 13.98; F142 0.70 1.02 14.42; H143 1.08 2.01 15.73; F144 1.35 2.86 16.06; H145 2.20 3.75 14.40", "the path's end": "N79 1.83 1.20 11.55; Si85 1.01 1.33 13.05; Si88 3.96 4.04 13.03; Si91 1.15 5.23 13.02; N94 2.30 4.04 13.39; N99 -0.14 2.56 12.89; F133 2.02 1.47 14.28; F142 0.12 0.11 13.55; H143 -1.11 1.60 15.46; F144 -0.49 2.22 15.80; H145 2.05 3.41 14.13"}, "notes_on_the_results": {"doubts": ["The crystal's own narrow channels run straight through the slab, to its held back. Its lowest empty level lies at its back.", "At saddle 2 none of the step's own bonds is clearly forming or breaking: each is either well beyond a bond's length or little changed by the unstable mode, in which F144 moves most. So it's either a very loose saddle or that of another motion on the way, such as a group's turning. Values that rest on it are this path's, and a better path may lie lower."]}, "run_times": ["search for the lowest product with the learned potential PET-MAD and D3(BJ), 2 runs (143 to 145 atoms): 511 to 843 s each on 16 vCPUs (AMD EPYC).", "search for the step's paths with the learned potential PET-MAD and D3(BJ), 2 runs (145 atoms): 6,547 to 10,254 s each on 16 vCPUs (AMD EPYC).", "starts for a second search with the learned potential PET-MAD and D3(BJ), 2 runs (145 atoms): 301 to 537 s each on 8 vCPUs (AMD EPYC, Intel Xeon).", "searches for saddles and their ends with a learned potential, and not DFT, 2 runs (145 atoms): 85 to 126 s each on one shared H100.", "single points on a second search's paths with the learned potential PET-MAD and D3(BJ), 2 runs (145 atoms): 152 to 169 s each on 4 vCPUs (AMD EPYC, Intel Xeon).", "first guesses at the step's saddles with the learned potential PET-MAD and D3(BJ) (143 atoms): 327 s on 16 vCPUs (AMD EPYC).", "relaxations with a learned potential, and not DFT (143 atoms): 44 s on one shared H100.", "checks of the proposed structures with the learned potential PET-MAD and D3(BJ) (143 atoms): 22 s on 8 vCPUs (AMD EPYC).", "search for adsorbed complexes with the learned potential PET-MAD and D3(BJ), 2 runs (145 atoms): 553 to 1,204 s each on 16 vCPUs (AMD EPYC, Intel Xeon).", "single points of a molecule or a capped cluster in HSE06-D3(BJ), ωB97M-V, r²SCAN+rVV10, in a triple-zeta basis, in PySCF, 8 runs (2 to 21 atoms): 8 to 206 s each on 8 vCPUs (AMD EPYC, Intel Xeon).", "CCSD(T) of a molecule or a capped cluster in a triple-zeta basis, with MP2 in a quadruple-zeta one, in PySCF, 6 runs (17 to 21 atoms): 223 to 2,426 s each on 16 vCPUs (AMD EPYC, Intel Xeon).", "CCSD(T) of a molecule or a capped cluster in a triple-zeta basis, with MP2 in a quadruple-zeta one, in PySCF, 2 runs (2 atoms): 7 to 10 s each on 8 vCPUs (AMD EPYC)."]}